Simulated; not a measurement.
{"formula": "NaIBr", "space_group": "C2/m", "property": "refractive index and optical absorption", "method": {"name": "r²SCAN+rVV10 by independent particles, moved to HSE06's gap, without excitons, local fields, phonons or spin–orbit coupling", "program": "dft", "known_error": "In our tests on 54 crystals with direct gaps over 1.2 eV, it missed the refractive index measured below the gap by 3% on average, while Abbe numbers were about a quarter too high, and absorption near the edge was often only half the measured."}, "notes": ["Local fields, which are strong in a molecule or a molecular ion, would lower the index most along its bonds, and can halve the birefringence. If p, d or f levels of I form a band edge, spin–orbit coupling mixes them, which can brighten a weak or forbidden transition, though not one that parity forbids, and can shrink the spread between polarisations.", "The onsets share the error of HSE06's gap. In our tests on 150 semiconductors to which it gave 1 to 4 eV, HSE06 missed the measured gap by 0.3 eV on average, and was up to about 1 eV too narrow in ionic ones.", "Coordinates of k are in the reciprocal axes of the conventional cell.", "The remaining notes are on the crystal's structure and ground state.", "The gap of a halide in r²SCAN+rVV10 is typically 25 to 35% too narrow, by our tests."], "caution": "Some of these results are doubtful; see the notes after them.", "structure": {"cell": {"a": 22.593, "b": 4.17, "c": 4.219, "beta": 96.37}, "sites": [["Na", "4i", 0.1773, 0, 0.2005], ["I", "4i", 0.4439, 0, 0.0959], ["Br", "4i", 0.3109, 0, 0.2974]], "relaxed_in": "r²SCAN+rVV10", "starting_structure": "a calculated one from the Alexandria database"}, "values": {"refractive_index_at_long_wavelengths": 2.05, "electronic_permittivity": 4.2, "refractive_index_at_589_nm": 2.2, "refractive_index_at_589_nm_by_polarisation": {"along b": 1.75, "at 22° from c": 1.77, "at 16° from a": 2.89}, "birefringence_at_long_wavelengths": 0.857, "birefringence_at_589_nm": 1.138, "abbe_number": null, "onset_of_direct_absorption_at_1_per_μm_eV": 3.19, "onset_above_band_gap_eV": 0.96, "onset_of_direct_absorption_at_10_per_μm_eV": 3.48, "direct_absorption_at_589_nm_per_μm": 0, "efficiency_of_an_ideal_solar_cell_0.5_μm_thick_by_direct_absorption_percent": 2.9}, "ground_state": {"method": "r²SCAN+rVV10", "program": "dft", "energy_above_hull_meV_per_atom": 71, "magnetic_order": "none"}, "notes_on_the_results": {"notes": ["Every transition is moved up by 0.70 eV, which makes the least direct gap 2.23 eV, as in HSE06. That is also its band gap.", "The transition across r²SCAN+rVV10's least direct gap, at the zone-boundary point k = (0, 0, 0.5), is forbidden or nearly so: its Kane energy 2|p|²/m is under 0.01 eV. The first transition at that point whose mean Kane energy is 1 eV or more lies 1.37 eV higher.", "Direct absorption that is under 1 per μm, but can still matter in a thick piece, begins at the least direct gap of 2.23 eV.", "Some polarisation reaches 1 per μm at 3.09 eV, and at 3.84 eV all of them do, a spread of 0.74 eV. The first polarisation lies at 40° from a and the last along b, 90° apart.", "Up to 9 eV, the mean ε₂, smoothed by 0.1 eV, has peaks of 11 at 4.1 eV and 5.9 at 8.7 eV.", "The mean index rises by 0.1509 from 656 to 486 nm, for an Abbe number of 8.0, which doesn't count, since the crystal absorbs at or near those wavelengths.", "Sunlight (AM1.5G) offers 10.0 mA/cm² above the band gap of 2.23 eV, of which a film 500 nm thick on a mirror, with no reflection at its front, absorbs 1.6. With only the radiative loss of a perfect absorber with that gap, a film's efficiency would be 2.9%.", "Spin–orbit coupling, which is left out, narrows the least direct gap by 0.06 eV, and may move the onsets by as much."]}, "run_times": {"this_property": ["HSE06 single point with band energies (6 atoms, 49 k-points, bands at 5 k-points): 14 s on 16 vCPUs (Intel Xeon).", "r²SCAN+rVV10 single point with independent-particle optics (6 atoms, 100 k-points, 68 bands, k·p interpolation between the k-points): 25 s on 4 vCPUs (Intel Xeon).", "r²SCAN+rVV10 single point with independent-particle optics (6 atoms, 100 k-points, 1 k-point for the optics, 13 empty bands): 14 s on 4 vCPUs (Intel Xeon).", "Together these used 6.3 vCPU-minutes."]}}